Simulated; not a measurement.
{"material": "A free film of antipolar orthorhombic (Pbca) ZrO2 with (210) faces, 8 layers of cations thick, at its crystal's own lattice, with 6 × (H2O taken up) on each face of the cell", "series": ["A free film of antipolar orthorhombic (Pbca) ZrO2 with (210) faces, 8 layers of cations thick, at its crystal's own lattice, with both faces ended alike. What changes is the ending.", "A free film of a compound in the phase antipolar orthorhombic (Pbca) with (210) faces, 8 layers of cations thick, at its crystal's own lattice, with 6 × (H2O taken up) on each face of the cell. What changes is the compound.", "A free film of antipolar orthorhombic (Pbca) ZrO2 with (210) faces, 8 layers of cations thick, at its crystal's own lattice, with n × (H2O taken up) on each face of the cell. What changes is the number n."], "method": "Plane-wave PAW DFT in VASP 6.6.1, with static nuclei and a 600 eV cutoff, on a neutral periodic film of Zr32O76H24 with 14 Å of vacuum and a dipole correction. It was cut from the crystal's r²SCAN+rVV10 structure (indexed on a cell of 10.068, 5.263 and 5.085 Å at 90.0°, 90.0° and 90.0°), with a face of 5.085 × 14.566 Å at 90.0°. Energies are on a 2×1 k-mesh that is shifted off Γ. Levels are on a 2×2 one with Γ, which can miss a band's edge, and so are HSE06's energies, as differences from r²SCAN+rVV10's. One-shot HSE06 is HSE06's energy and levels on r²SCAN+rVV10's orbitals, without self-consistency. There is no vibrational energy, substrate or electrode. The learned potential PET-MAD, with an electrostatic term of ours, relaxed 814 arrangements of a face on 1 cut of the crystal, with the inside held, and then 48 whole films. It also relaxed 11 starts made from the forms that like films take at another thickness or strain, in a smaller cell or in a like compound. This film comes from such a start. With steps from PET-MAD, r²SCAN+rVV10 relaxed 8 structures, and this is the lowest that keeps the phase. The others ended +0.39, +0.78, +0.78, +0.79, +1.53, +1.61 and +1.64 eV from it. No larger cell was searched, and no other phase unless this film or a like one fell into it. Every atom was free, with no symmetry. The other functionals' values are single points on that structure and on its crystal's. By our own marks, a film keeps its phase if at most a twentieth of its middle layers' bonds break, as few are new, and as vectors they lie within 0.35 Å of the crystal's on average. A bond that moves by over 1.2 Å counts as broken.", "known_errors": ["r²SCAN+rVV10's adsorption energies of water, with no vibrations, against 10 heats measured on oxides' powders: 39% off on average (our mark is 25%), and 10 are too large in size; the changes between them are 59% off (mark 50%), and 26 of 33 go the right way. This missed our marks.", "r²SCAN+rVV10's adsorption energies of water and ammonia, with no vibrations, against 6 from thermal desorption off single faces of TiO2 and MgO: 24% off on average (our mark is 25%), and 5 are too large in size; the changes between them are 40% off (mark 50%), and 6 of 6 go the right way. This met our marks.", "r²SCAN+rVV10's surface energies with water, against 7 measured on powders: 62% off on average (our mark is 25%), and 0 are too large in size; the changes between them are 92% off (mark 50%), and 13 of 17 go the right way. This missed our marks.", "The crystals' ionisation energies in HSE06, one-shot or self-consistent, against 9 from photoemission on oxides and GaN: 7% off on average (our mark is 10%), and 3 are too large in size; the changes between them are 71% off (mark 50%), and 24 of 27 go the right way. This missed our marks.", "A search with twice the effort, from another seed, found a lower form, by over 0.02 J/m², in 3 of 34 films with an ending or moved ions that keep their phase. The largest gain was 0.09 J/m², or 8% of their mean surface energy.", "The records give the forms so found, but a film with no such start may have missed as much.", "With hydrogen on the faces, the levels depend on which of several nearly tied arrangements is lowest. In 33 of our first 94 watered films with several forms, those within 0.1 eV of each other differed by over 0.5 eV in the vacuum's step, and by up to 1.9 eV, or 30% of an ionisation energy.", "In PBEsol, Quantum ESPRESSO's energies for each area differ from VASP's by 1.1% on average, in 82 of our bare films.", "On average over the 319 of our bare ZrO2 films that had both, one-shot HSE06 differs from self-consistent HSE06 by 0.2% in the energy for each area, +0.05 eV (+0.6%) in the ionisation energy and +0.12 eV (+2.4%) in the gap."], "thickness_at_the_crystal's_density_nm": 1.46, "r²SCAN+rVV10_phase": "Of the 156 bonds that its middle has as cut, it has broken 0, and it has made 0 new. As vectors they lie 0.03 Å from the crystal's. The coordination there is 6.8. So it keeps its phase.", "energies": {"about": "The film's energy over that of its crystal and the gases, for the area of its two faces, so it's their mean. The cell takes up 12 H2O, as free molecules at 0 K.", "surface_energy_J_per_m2": {"r²SCAN+rVV10": -0.286, "r²SCAN": -0.334, "PBEsol": -0.384, "LDA": -0.686, "one-shot HSE06": -0.225}, "the_compound's_usual_phase": "monoclinic (P2₁/c)", "the_film's_energy_over_that_phase's_crystal_and_the_gases_meV_per_cation": {"r²SCAN+rVV10": -61.7, "r²SCAN": -56.6, "PBEsol": -70.0, "LDA": -171.8, "one-shot HSE06": -10.5}, "its_own_crystal's_part_of_that_meV_per_cation": {"r²SCAN+rVV10": 21.0, "r²SCAN": 39.8, "PBEsol": 41.0, "LDA": 26.4, "one-shot HSE06": 54.5}, "coverage": "8.10 × (H2O taken up) per nm²", "energy_of_the_change_from_the_bare_film_eV": {"for": "each (H2O taken up)", "r²SCAN+rVV10": -1.663, "r²SCAN": -1.516, "PBEsol": -1.455, "LDA": -1.841, "one-shot HSE06": -1.334, "methods_agree_on_the_sign": "yes"}}, "r²SCAN+rVV10_stress": {"about": "The film's stress beyond its crystal's, as the mean of its two faces. It's positive where a face would shrink, and x is along the cell's first axis.", "surface_stress_N_per_m": {"xx": -0.18, "yy": 0.16, "xy": 0.0}}, "levels_eV": {"the_top's_vacuum_over_the_bottom's": {"r²SCAN+rVV10": 0.0, "r²SCAN": 0.0, "PBEsol": 0.0, "LDA": 0.0}, "about_the_edges": "Against the vacuum beside each face. The film's own edges are its last filled and first empty levels, wherever in the film they lie. The crystal's edges are those of the bulk, placed by the mean potential at the middle layers' cations, so they leave out surface states and confinement.", "the_film's_own_edges": {"r²SCAN+rVV10": {"top": {"ionisation_energy": 6.39, "electron_affinity": 1.97}, "bottom": {"ionisation_energy": 6.39, "electron_affinity": 1.97}, "gap": 4.42}, "one-shot HSE06": {"top": {"ionisation_energy": 7.15, "electron_affinity": 1.51}, "bottom": {"ionisation_energy": 7.15, "electron_affinity": 1.51}, "gap": 5.64}}, "the_crystal's_edges": {"r²SCAN+rVV10": {"top": {"ionisation_energy": 6.42, "electron_affinity": 2.06}, "bottom": {"ionisation_energy": 6.42, "electron_affinity": 2.06}, "gap": 4.36}, "one-shot HSE06": {"top": {"ionisation_energy": 7.17, "electron_affinity": 1.6}, "bottom": {"ionisation_energy": 7.17, "electron_affinity": 1.6}, "gap": 5.57}}, "change_in_the_crystal's_ionisation_energy_from_the_bare_film_as_the_faces'_mean": {"r²SCAN+rVV10": 0.16, "one-shot HSE06": 0.16, "methods_agree_on_the_sign": "yes"}}, "r²SCAN+rVV10_structure": {"about": "Coordinations are Hoppe's effective ones, with their weighted bond lengths. An anion's charge is Bader's, with its hydrogens'. A face's anions are those down to 1.2 Å under its outer layer of cations.", "space_group_within_0.05_A": "P2_1/c", "its_cut_leaves_two_like_faces": true, "the_crystal": {"coordination": 6.8, "bond_A": 2.151, "bader_charge_e": 2.68, "anions": ["8 O on 3 cations at 2.12 Å, -1.34 e", "8 O on 4 cations at 2.19 Å, -1.35 e"]}, "layers_of_cations_from_the_top": {"coordination": [6.8, 6.8, 6.8, 6.8, 6.8, 6.8, 6.8, 6.8], "bond_A": [2.148, 2.148, 2.151, 2.151, 2.151, 2.151, 2.148, 2.149], "bader_charge_e": [2.7, 2.68, 2.68, 2.68, 2.68, 2.68, 2.68, 2.7]}, "spacings_between_them_A": [1.615, 2.036, 1.598, 2.052, 1.598, 2.036, 1.615], "their_changes_from_the_crystal's_percent": [2.8, -1.5, 1.7, -0.7, 1.7, -1.5, 2.8], "each_face's_anions_and_any_foreign_ones_inside": {"top": ["6 O on 3 cations at 2.11 Å, -1.32 e", "4 OH on 1 cation at 2.11 Å, -0.69 e", "2 OH on 2 cations at 2.19 Å, -0.70 e", "2 OH on 3 cations at 2.28 Å, -0.70 e", "2 OH2 on 1 cation at 2.23 Å, -0.01 e"], "bottom": ["6 O on 3 cations at 2.11 Å, -1.32 e", "4 OH on 1 cation at 2.11 Å, -0.69 e", "2 OH on 2 cations at 2.19 Å, -0.70 e", "2 OH on 3 cations at 2.28 Å, -0.70 e", "2 OH2 on 1 cation at 2.23 Å, -0.01 e"]}, "cell_A": [[5.085, 0.0, 0.0], [0.0, 14.566, 0.0], [0.0, 0.0, 31.6]], "fractional_positions": {"H": "0.5476 0.1837 0.7778; 0.9531 0.6836 0.7778; 0.5736 0.4744 0.7747; 0.9279 0.9744 0.7747; 0.5718 0.6226 0.7605; 0.9289 0.1226 0.7604; 0.1682 0.1954 0.7554; 0.3325 0.6953 0.7554; 0.1430 0.3556 0.7317; 0.3574 0.8556 0.7317; 0.1321 0.5831 0.7289; 0.3686 0.0831 0.7289; 0.8681 0.0227 0.2711; 0.6319 0.5226 0.2711; 0.6429 0.7502 0.2683; 0.8574 0.2501 0.2683; 0.8324 0.4104 0.2446; 0.6676 0.9104 0.2446; 0.0716 0.4832 0.2396; 0.4282 0.9832 0.2395; 0.0725 0.6313 0.2254; 0.4268 0.1314 0.2253; 0.0470 0.9221 0.2222; 0.4530 0.4221 0.2222", "O": "0.6756 0.5151 0.7574; 0.9678 0.1900 0.7573; 0.5328 0.6900 0.7573; 0.8258 0.0151 0.7573; 0.4626 0.1940 0.7511; 0.0381 0.6940 0.7511; 0.0035 0.3507 0.7111; 0.4971 0.8507 0.7111; 0.1361 0.5367 0.7065; 0.3645 0.0367 0.7065; 0.5130 0.3613 0.7011; 0.9876 0.8613 0.7011; 0.8676 0.1099 0.6791; 0.6330 0.6099 0.6791; 0.3718 0.2111 0.6677; 0.1288 0.7110 0.6677; 0.8745 0.2783 0.6401; 0.6260 0.7783 0.6401; 0.0001 0.4679 0.6388; 0.5004 0.9679 0.6388; 0.4977 0.4658 0.6382; 0.0028 0.9658 0.6382; 0.9972 0.6142 0.5930; 0.5032 0.1142 0.5930; 0.3746 0.3052 0.5918; 0.1258 0.8052 0.5918; 0.4972 0.6216 0.5901; 0.0032 0.1216 0.5901; 0.8745 0.3706 0.5633; 0.6259 0.8706 0.5633; 0.3724 0.4742 0.5520; 0.1279 0.9742 0.5520; 0.9985 0.2244 0.5250; 0.5018 0.7244 0.5250; 0.8713 0.5392 0.5236; 0.6290 0.0392 0.5236; 0.4993 0.2301 0.5227; 0.0010 0.7301 0.5227; 0.9993 0.8756 0.4773; 0.5010 0.3756 0.4773; 0.1289 0.0665 0.4764; 0.3714 0.5665 0.4764; 0.4985 0.8814 0.4751; 0.0017 0.3814 0.4751; 0.8724 0.6315 0.4480; 0.6278 0.1315 0.4480; 0.3745 0.7351 0.4367; 0.1258 0.2351 0.4367; 0.9971 0.4842 0.4099; 0.5030 0.9842 0.4099; 0.8745 0.8005 0.4082; 0.6257 0.3005 0.4082; 0.0030 0.9915 0.4070; 0.4972 0.4915 0.4070; 0.9976 0.6399 0.3619; 0.5026 0.1399 0.3619; 0.5000 0.6379 0.3612; 0.0002 0.1379 0.3612; 0.3743 0.8275 0.3599; 0.1259 0.3275 0.3599; 0.8716 0.8947 0.3323; 0.6286 0.3947 0.3323; 0.1328 0.4959 0.3209; 0.3673 0.9959 0.3209; 0.0127 0.7444 0.2989; 0.4874 0.2444 0.2989; 0.8641 0.0690 0.2935; 0.6359 0.5690 0.2935; 0.9968 0.2551 0.2889; 0.5033 0.7551 0.2889; 0.9620 0.9117 0.2489; 0.5380 0.4117 0.2489; 0.1749 0.5906 0.2427; 0.0328 0.4158 0.2427; 0.3245 0.0907 0.2427; 0.4672 0.9158 0.2426", "Zr": "0.7272 0.2351 0.7021; 0.7734 0.7351 0.7021; 0.7433 0.4769 0.6951; 0.7572 0.9769 0.6951; 0.2503 0.3466 0.6499; 0.2502 0.8466 0.6499; 0.2447 0.0882 0.6450; 0.2558 0.5882 0.6450; 0.7471 0.4954 0.5848; 0.7533 0.9954 0.5848; 0.7499 0.2374 0.5812; 0.7505 0.7374 0.5812; 0.2460 0.6085 0.5347; 0.2544 0.1085 0.5347; 0.2478 0.3493 0.5303; 0.2526 0.8493 0.5303; 0.7477 0.7564 0.4698; 0.7525 0.2564 0.4697; 0.7460 0.4972 0.4653; 0.7543 0.9972 0.4653; 0.2498 0.8684 0.4188; 0.2504 0.3684 0.4188; 0.2471 0.6103 0.4152; 0.2532 0.1103 0.4152; 0.7444 0.0175 0.3550; 0.7557 0.5175 0.3550; 0.7501 0.7592 0.3501; 0.7501 0.2592 0.3501; 0.2431 0.6288 0.3050; 0.2570 0.1288 0.3049; 0.2733 0.3706 0.2979; 0.2268 0.8707 0.2979"}}, "run_times": ["a crystal's r²SCAN+rVV10 relaxation in VASP, with steps from PET-MAD, 2 runs (12 to 24 atoms): 274 to 554 s each on 16 vCPUs (AMD EPYC).", "a search of the faces with the learned potential PET-MAD, 5 runs (96 to 132 atoms): 209 to 1,382 s each on 16 vCPUs (AMD EPYC, Intel Xeon).", "a film's r²SCAN+rVV10 relaxation in VASP, with steps from PET-MAD, 10 runs (96 to 132 atoms): 866 to 2,201 s each on 32 vCPUs (AMD EPYC, Intel Xeon).", "relaxations with the learned potential PET-MAD, 4 runs (96 to 132 atoms): 45 to 125 s each on 8 vCPUs (AMD EPYC, Intel Xeon).", "a film's single points in VASP, in r²SCAN+rVV10, r²SCAN, PBEsol and the LDA, with Bader's charges by critic2, 2 runs (96 to 132 atoms): 2,089 to 3,222 s each on 32 vCPUs (AMD EPYC).", "a film's one-shot HSE06 single point in VASP, after one in r²SCAN+rVV10, 2 runs (96 to 132 atoms): 2,988 to 3,870 s each on 32 vCPUs (AMD EPYC, Intel Xeon).", "a crystal's single points in VASP, in r²SCAN+rVV10, r²SCAN, PBEsol and the LDA, with Bader's charges by critic2, 3 runs (12 to 24 atoms): 179 to 523 s each on 16 vCPUs (AMD EPYC).", "a crystal's one-shot HSE06 single point in VASP, after one in r²SCAN+rVV10, 2 runs (24 atoms): 330 to 852 s each on 16 vCPUs (AMD EPYC).", "a crystal's one-shot HSE06 single point in VASP, after one in r²SCAN+rVV10 (12 atoms): 197 s on 8 vCPUs (AMD EPYC).", "a molecule's r²SCAN+rVV10 relaxation in VASP, and its single points in the other functionals (3 atoms): 457 s on 16 vCPUs (AMD EPYC)."]}